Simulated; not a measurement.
{"formula": "NbNi4Rh", "space_group": "F-43m", "property": "relaxed structure and formation energy", "method": {"name": "r²SCAN", "program": "dft", "known_error": "On magnetic metals in our tests, it missed measured formation enthalpies by 0.08 eV per atom and volumes by 2% on average. Its competing phases and elements may have used any of our builds. Put on one zero, their energies agreed within 0.13 meV per atom in nine of ten, but about one magnetic run in fifty ended in another state."}, "notes": ["A learned potential took the relaxation's first steps, and DFT finished it. No distortion of lower symmetry was looked for, except any that an order of spins or orbitals brings, so the crystal may be unstable against one.", "The hull is built from a list of measured and predicted phases of these elements, in the same method. Most of those were relaxed by a learned potential and then loosely by DFT, which in a few left the potential's cell as it was.", "In our tests the cohesive energies of 22 transition metals missed by 0.4 eV per atom on average, and a compound carries its elements' errors in proportion.", "The states at the Fermi level are averaged over about 0.1 eV.", "The formation energy is relative to bcc Nb, ferromagnetic fcc Ni and fcc Rh.", "Our list of phases has no other structure of this formula, so none was compared.", "The calculation leaves out spin–orbit coupling, which is strong on Rh, and can change or remove the moments, and with them the order and any gap."], "caution": "Some of these results are doubtful; see the notes after them.", "structure": {"cell": {"a": 6.609}, "sites": [["Nb", "4a", 0, 0, 0], ["Ni", "16e", 0.6241, 0.6241, 0.6241], ["Rh", "4c", 0.25, 0.25, 0.25]], "relaxed_in": "r²SCAN", "before_relaxation": {"source": "a calculated one from the Open Quantum Materials Database", "space_group": "F-43m", "cell": {"a": 6.653}, "sites": [["Nb", "4a", 0, 0, 0], ["Ni", "16e", 0.6244, 0.6244, 0.6244], ["Rh", "4c", 0.25, 0.25, 0.25]]}}, "values": {"formation_energy_eV_per_atom": -0.264, "energy_above_hull_meV_per_atom": 0, "cohesive_energy_eV_per_atom": 5.34, "band_gap_eV": 0.0, "states_at_fermi_level_per_eV_per_atom": 0.61, "unenhanced_sommerfeld_coefficient_mJ_per_K2_per_mol_of_atoms": 1.45, "density_g_per_cm3": 9.91, "volume_Å3_per_atom": 12.03, "magnetic_order": "ferromagnetic", "kind_of_order_is_decided_in_this_method": true, "net_moment_μB_per_formula_unit": 1.8, "dimensions_of_bonding": 3, "is_polar": false, "nearest_neighbours_Å": {"Ni–Ni": 2.32, "Nb–Ni": 2.74, "Ni–Rh": 2.74}, "neighbours": {"Nb": "12 Ni at 2.74 Å and 4 Rh at 2.86 Å", "Ni": "6 Ni (3 at 2.32 and 3 at 2.35 Å), 3 Rh at 2.74 Å and 3 Nb at 2.74 Å [icosahedron]", "Rh": "12 Ni at 2.74 Å and 4 Nb at 2.86 Å"}, "lowest_mixture_of_other_formulas": [{"formula": "NbNi3", "space_group": "Pmmn", "share_of_atoms": 0.444, "formation_energy_eV_per_atom": -0.281, "structure_is_from": "the Materials Project"}, {"formula": "Ni", "share_of_atoms": 0.333}, {"formula": "NbRh3", "space_group": "P6_3/mmc", "share_of_atoms": 0.222, "formation_energy_eV_per_atom": -0.582, "structure_is_from": "the Materials Project"}], "energy_above_that_mixture_meV_per_atom": -9}, "notes_on_the_results": {"notes": ["The relaxed crystal is itself among the listed phases, one from OQMD.", "DFT often gives a metal weak moments that the real one lacks, so this one's may not be real."]}, "run_times": {"relaxation_and_ground_state": ["The learned potential PET-OMat, first guess at the structure, which DFT may not use (6 atoms): 9 s on 4 vCPUs (Intel Xeon).", "r²SCAN single point, 6 runs (6 atoms): from 6 s (5×5×5 k-mesh, spin-polarised) to 16 s (11×11×11 k-mesh, spin-polarised) on 4 vCPUs, summing to 67 s.", "r²SCAN single point, 3 runs (12 atoms, spin-polarised): from 11 s (432 k-points, light settings) to 28 s (864 k-points) on 16 vCPUs (AMD EPYC), summing to 56 s.", "r²SCAN relaxation (6 atoms, 8×8×8 k-mesh, spin-polarised, 5 steps): 8 s on 4 vCPUs (AMD EPYC 9R45).", "r²SCAN relaxation (12 atoms, 256 k-points, spin-polarised, 4 steps): 15 s on 16 vCPUs (AMD EPYC).", "r²SCAN single point, 5 runs (spin-polarised, light settings): from 24 s (6 atoms, 9×9×9 k-mesh) to 8.3 min (12 atoms, 432 k-points) on 4 vCPUs (AMD EPYC), summing to 21 min.", "r²SCAN single point, 2 runs (12 atoms, 432 k-points, spin-polarised, light settings): 2.1 to 6.1 min each on 16 vCPUs (AMD EPYC).", "r²SCAN single point with band energies (6 atoms, 12×12×12 k-mesh, bands at 108 k-points, spin-polarised): 24 s on 4 vCPUs (Intel Xeon 6975P-C).", "Together these used 4.0 vCPU-hours."]}}